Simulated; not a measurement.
{"series": "RhCl3* + H* → RhCl2* + HCl*, on the clean faces of conductors", "what_changes": "the face", "about": "These values are gathered from the members' own records, and the series may have further members that aren't given here. A pair of members is compared in the methods that have both. The methods disagree on it if two put it in opposite orders, each by more than any stated margin, and it's otherwise too close to tell if one is within that margin. Signs are counted likewise. A percentage is null where the mean size is within the margin. Agreement between methods doesn't show that they're right.", "quantities": [{"quantity": "the reaction's energy, in eV", "methods_and_checks": ["Plane-wave PAW DFT. rev-vdW-DF2 made the structures and vibrations, from starts that learned potentials proposed, and r²SCAN+rVV10, optB88-vdW and RPBE are single points on those structures. optB88-vdW is close kin to rev-vdW-DF2, so their agreement shows little, and RPBE has no dispersion, so it binds large fragments too weakly. A star marks what is adsorbed. Each fragment is alone in its cell on a clean face, where a film that grows is crowded and rough. Energies are electronic, with no zero-point energy unless they say so. Against 9 binding energies of H, O and small molecules on Ru, Rh and Ir, derived from measurements, the mean absolute error was 0.33 eV (29% of the mean size) in rev-vdW-DF2, 0.49 (43%) in r²SCAN+rVV10, 0.33 (29%) in optB88-vdW and 0.29 (25%) in RPBE. In rev-vdW-DF2, all of them were too strong. RPBE's error is mostly that of NH₃ and two alkanes, which it binds too weakly or not at all. In rev-vdW-DF2, 7 differences between them of over 0.2 eV (0.61 on average) were 25% off, and 100% had the right sign. So rev-vdW-DF2 missed our pass mark (0.2 eV and 25%, with differences under 50% off and 85% right in sign). Trends between faces are barely tested. No measured case had a halogen, a precursor or a large ligand, or was on Mo or a compound. In all 26 whole reactions that were checked against tabulated enthalpies (of metal halides, carbonyls and RuO₄), all four methods put the way from the gaseous precursor to the film too far uphill, by a mean 1.6 to 1.9 eV a molecule (47% to 57% of the mean size). Their spread doesn't show this error, and how it's shared among the steps is unknown."], "members": [{"member": "MnP-type RhSi(011)", "rev-vdW-DF2": 0.45, "r²SCAN+rVV10": 0.58, "optB88-vdW": 0.56, "RPBE": 0.52}, {"member": "Rh(111)", "rev-vdW-DF2": 1.2, "r²SCAN+rVV10": 1.31, "optB88-vdW": 1.18, "RPBE": 1.02}, {"member": "RhAl(110)", "rev-vdW-DF2": 0.59, "r²SCAN+rVV10": 0.86, "optB88-vdW": 0.53, "RPBE": 0.2}], "agreement": {"margin": 0.05, "all methods but RPBE": {"on_each_member's_sign": {"agree": 3, "disagree": 0}, "on_each_pair's_order": {"agree": 2, "disagree": 0, "too_close_to_tell": 1}}, "all methods": {"on_each_member's_sign": {"agree": 3, "disagree": 0}, "on_each_pair's_order": {"agree": 2, "disagree": 1}}, "r²SCAN+rVV10 against rev-vdW-DF2": {"on_each_member's_sign": {"agree": 3, "disagree": 0}, "on_each_pair's_order": {"agree": 3, "disagree": 0}, "mean_difference": 0.17, "mean_absolute_difference_as_percent_of_the_mean_size": 22.8, "mean_absolute_difference_in_changes_between_members_as_percent_of_their_mean_size": 21.3}, "optB88-vdW against rev-vdW-DF2": {"on_each_member's_sign": {"agree": 3, "disagree": 0}, "on_each_pair's_order": {"agree": 2, "disagree": 0, "too_close_to_tell": 1}, "mean_difference": 0.01, "mean_absolute_difference_as_percent_of_the_mean_size": 8.5, "mean_absolute_difference_in_changes_between_members_as_percent_of_their_mean_size": 22.7}, "RPBE against rev-vdW-DF2": {"on_each_member's_sign": {"agree": 3, "disagree": 0}, "on_each_pair's_order": {"agree": 2, "disagree": 1}, "mean_difference": -0.167, "mean_absolute_difference_as_percent_of_the_mean_size": 28.6, "mean_absolute_difference_in_changes_between_members_as_percent_of_their_mean_size": 61.3}}}, {"quantity": "the barrier, as the rise from the reactants to the highest of them, the top and the products, in eV", "methods_and_checks": ["Plane-wave PAW DFT. rev-vdW-DF2 made the structures and vibrations, from starts that learned potentials proposed, and r²SCAN+rVV10, optB88-vdW and RPBE are single points on those structures. optB88-vdW is close kin to rev-vdW-DF2, so their agreement shows little, and RPBE has no dispersion, so it binds large fragments too weakly. A star marks what is adsorbed. Each fragment is alone in its cell on a clean face, where a film that grows is crowded and rough. Energies are electronic, with no zero-point energy unless they say so. Against 15 barriers of small molecules on Ru, Rh, Ir and NiAl, derived from measurements (three are those of functionals that match molecular beams, one of them RPBE), the mean absolute error was 0.41 eV (46% of the mean size) in rev-vdW-DF2, 0.50 (55%) in r²SCAN+rVV10, 0.35 (39%) in optB88-vdW and 0.16 (18%) in RPBE. On average rev-vdW-DF2 put the 7 from the gas 0.56 eV (77%) too low, the 5 splittings on the surface 0.29 eV (31%) too low and the 3 recombinations 0.28 eV (22%) too high. In rev-vdW-DF2, 29 differences between them of over 0.2 eV (0.87 on average) were 58% off, and 86% had the right sign. So rev-vdW-DF2 missed our pass mark (0.2 eV and 25%, with differences under 50% off and 85% right in sign). RPBE met it. Trends between faces are barely tested. No measured case had a halogen, a precursor or a large ligand, or was on Mo or a silicide. In all 26 whole reactions that were checked against tabulated enthalpies (of metal halides, carbonyls and RuO₄), all four methods put the way from the gaseous precursor to the film too far uphill, by a mean 1.6 to 1.9 eV a molecule (47% to 57% of the mean size). Their spread doesn't show this error, and how it's shared among the steps is unknown."], "members": [{"member": "MnP-type RhSi(011)", "rev-vdW-DF2": 0.82, "r²SCAN+rVV10": 0.89, "optB88-vdW": 0.93, "RPBE": 0.88}, {"member": "Rh(111)", "note": "On the lowest proposed path DFT couldn't converge this step's saddle, so the barrier is only an estimate, which may be too high or too low. ", "rev-vdW-DF2": 1.29, "r²SCAN+rVV10": 1.43, "optB88-vdW": 1.23, "RPBE": 1.02}, {"member": "RhAl(110)", "note": "On the lowest proposed path DFT couldn't converge this step's saddle, so the barrier is only an estimate, which may be too high or too low. ", "rev-vdW-DF2": 0.67, "r²SCAN+rVV10": 0.95, "optB88-vdW": 0.61, "RPBE": 0.37}], "agreement": {"margin": 0.05, "all methods but RPBE": {"on_each_member's_sign": {"agree": 3, "disagree": 0}, "on_each_pair's_order": {"agree": 2, "disagree": 1}}, "all methods": {"on_each_member's_sign": {"agree": 3, "disagree": 0}, "on_each_pair's_order": {"agree": 2, "disagree": 1}}, "r²SCAN+rVV10 against rev-vdW-DF2": {"on_each_member's_sign": {"agree": 3, "disagree": 0}, "on_each_pair's_order": {"agree": 2, "disagree": 1}, "mean_difference": 0.163, "mean_absolute_difference_as_percent_of_the_mean_size": 17.6, "mean_absolute_difference_in_changes_between_members_as_percent_of_their_mean_size": 33.9}, "optB88-vdW against rev-vdW-DF2": {"on_each_member's_sign": {"agree": 3, "disagree": 0}, "on_each_pair's_order": {"agree": 3, "disagree": 0}, "mean_difference": -0.00333, "mean_absolute_difference_as_percent_of_the_mean_size": 8.3, "mean_absolute_difference_in_changes_between_members_as_percent_of_their_mean_size": 27.4}, "RPBE against rev-vdW-DF2": {"on_each_member's_sign": {"agree": 3, "disagree": 0}, "on_each_pair's_order": {"agree": 3, "disagree": 0}, "mean_difference": -0.17, "mean_absolute_difference_as_percent_of_the_mean_size": 22.7, "mean_absolute_difference_in_changes_between_members_as_percent_of_their_mean_size": 58.1}}}]}